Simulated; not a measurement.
{"property": "capture of carriers at a defect's level", "host": "monoclinic HfO₂", "formula": "HfO2", "space_group": "P2_1/c", "defect": "In on a site of Hf next to Mg on a site of Hf", "symbol": "In_Hf–Mg_Hf", "level": "(+2/+1)", "series": ["Capture at the levels of In_Hf–Mg_Hf in monoclinic HfO₂", "Capture at the (+2/+1) level of In_Hf in monoclinic HfO₂, alone and with a neighbouring defect", "Capture at the (+2/+1) level of Mg_Hf in monoclinic HfO₂, alone and with a neighbouring defect"], "method": "Every value is calculated by DFT, and not measured, in our plane-wave PAW DFT code. Each is under its method's name: the screened hybrid HSE06; DD-r²SCAN, which is r²SCAN with a share of 1/ε∞ = 0.22 of unscreened exact exchange; the middle-range hybrid HISS; or plain r²SCAN, whose gap is too narrow. The cell has 144 sites, on r²SCAN's lattice, with one mean-value k-point and smooth cutoffs centred on 510 eV (HSE06 and HISS) and 540 eV (DD-r²SCAN and r²SCAN). Each charge's start came from a search of many sites, shapes and spins in r²SCAN and HSE06, on an earlier build. HSE06 relaxed those starts. To find two states that a downhill path joins, one charge's structure is then given the other charge and relaxed. Each method relaxed both states at those spins, and followed each along the line through the minima, with closed shells kept unpolarised. Lower electronic states were searched for at both minima's structures, and not at the other points. The points take a looser SCF tolerance than the default, which moved a test's energy by under 0.2 meV. Where the carrier leaves its orbital on the defect, the difference of the two curves is extended as a straight line. Levels have Kumagai and Oba's correction (Phys. Rev. B 89, 195205), and count from that method's own band edges. The ions beyond the cell are added, as a second vibration that a point charge displaces, to the relaxation energies, Huang–Rhys factors, light, barriers and cross-sections. Cross-sections follow Alkauskas, Yan and Van de Walle (Phys. Rev. B 90, 075202), on each method's anharmonic curves. All take HSE06's electron–phonon coupling with the bands within 26 meV of the edge, uncorrected for the cell's charge, and a point charge's Sommerfeld factor at HSE06's harmonic mean mass. That analysis is by our own code. There is no spin–orbit coupling, dispersion term, vibrational entropy or narrowing of the gap by vibrations.", "lab_check": {"result": "This kind missed most of the marks that were set before it was compared with measurements. Only its levels passed. The figures are HSE06's, mostly for Si, Ge and GaN, and no gate oxide or silicon nitride was checked.", "levels": "Passed in HSE06 and DD-r²SCAN, and missed in the other two. 55 of 57 were found, and missed by 0.13 eV on average (10% of the gap), and by up to 0.67. DD-r²SCAN's missed by 0.13, HISS's by 0.18 and r²SCAN's by 0.28. Differences within a host missed by 0.14 eV, which is 90% of their mean size, though those over 0.2 eV had the right sign in 93% of pairs. The only three in oxides (Ga₂O₃ and ZnO) were all about 0.4 eV too shallow (34 to 71% of their depth). HSE06's gaps of GaN and AlN are 8% too narrow, and the other hybrids' 5 to 16% too wide. Oxides' gaps may be further off.", "relaxation_energies": "Missed. 20 were too large by 0.17 eV on average (53% of the measured mean), as an offset and not a factor, and the other hybrids' were larger still. In GaN about 0.07 eV of that comes from how the measured ones are defined. Changes within a host were good to 28%, and those over 0.1 eV had the right sign in 96% of pairs. Ten phonon energies were 37% too low, largely as they leave out the ions beyond the cell.", "light": "Missed. All 16 energies were too low, by 0.45 eV on average (17%; DD-r²SCAN's missed by 12% and HISS's by 11%) and by up to 1.3 in ZnO, though changes over 0.2 eV within a host all had the right sign. Ten widths in GaN were within 11% on average, but their order was unreliable.", "cross_sections": "Missed badly. 30 of 44 got a value. The 16 that release under three times their relaxation energy were off by a median factor of 10, and by up to 10⁵. The other 14 were off by a median factor of about 6,000, and by up to 10¹⁰ or more, nearly all too low, as were all 7 at attractive centres.", "barriers": "Missed. The cross-sections' own had a value for only 11, which missed by 0.02 eV on average, or as much as their size. Of the 16 classical barriers on the curves, 8 were under 0.1 eV, and the rest were 0.12 to 2.3 eV. So a high barrier or a small cross-section here doesn't show that the real capture is slow."}, "known_error": "A random sample, of 69 levels of 25 defects, was repeated in HSE06 in a cell about twice as large, at one k-point. In gaps over 2 eV the levels moved by 0.3% of the gap on average, the relaxation energies by 1.5% of their mean and the barriers by 5% of theirs. In narrower gaps those were 1.3%, 7% and 27%, the last mostly in a few cases. Cross-sections typically moved under twofold, but at worst by over 10⁵ (in Ge). By the later, fuller set of those repeats, about one in nine distances between the minima, and one in seven Huang–Rhys factors, moved by 10% or more. Searching 26 crossings in all coordinates changed their barriers by about 20% of their mean, and lowered 5 by over 0.1 eV. In a small cell, VASP's HSE06 repeated 172 sums of the two relaxation energies to 0.3% of their mean in the wider gaps, and to 0.5% in the narrower. In one more it ended in another electronic state, and was 55% higher. A barrier that rests on an extended curve is rough. Searching 61 defects again, with three times the random moves, found a lower state at 7 of their 183 stable charges (4%).", "definitions": "Q is the mass-weighted distance along the straight line from the higher charge's minimum (x = 0) to the lower's (x = 1). A charge's relaxation energy is its energy at the other's structure above its own minimum. Its phonon energy is from the cell's curvature along Q about that minimum, and its Huang–Rhys factor counts the phonons in its relaxation. A barrier on the curves is the least classical energy at which the two states meet, with the carrier at its band's edge. Tunnelling or a crossing off the line can make a real activation energy far lower, and a repulsive centre's field adds to it. Marcus's is (released − λ)²/4λ, for the mean relaxation energy λ, where the two are within twofold. A capture is inverted if it releases more than the final charge's relaxation energy. Light's energies are vertical ones, between the level and that band's edge. They're given where they lie in the gap and both charges keep the carrier on the defect, and don't show that it glows. A width is at half height, for a Gaussian. It takes one vibration along the line for all those in the cell, and so is narrower than they would give wherever soft and stiff ones both take part. A cross-section is for direct capture by many phonons alone, into one final structure, and is the coefficient over √(3kT/m), with the density-of-states mass. It leaves out capture through excited or hydrogen-like states, other vibrations, Auger capture and light, so a real one can be far larger. The carrier is taken to be in its band, though many oxides trap holes by themselves. A host's atom between the sites, with an empty site beside it, has sometimes just swung aside by about 1 Å, with its bonds whole. A small v is a vacancy.", "notes_with_values_in_HSE06_unless_they_name_another_method": ["In this host HSE06 traps a hole with no defect, about 0.11 eV from its band's edge. So a defect binds one only by as much as its level is deeper than that.", "Some of these results are doubtful; see the notes after them."], "band_gap_eV": {"HSE06": 5.72, "DD-r²SCAN": 6.58, "HISS": 6.58, "r²SCAN": 4.59}, "level_above_valence_band_eV": {"HSE06": 0.28, "DD-r²SCAN": 0.78, "HISS": 0.79}, "distance_between_the_minima_u½Å": {"HSE06": 3.28, "DD-r²SCAN": 3.4, "HISS": 3.49}, "longest_move_of_an_atom_Å": {"HSE06": 0.17, "DD-r²SCAN": 0.18, "HISS": 0.18}, "part_of_each_relaxation_energy_from_ions_beyond_the_cell_eV": 0.28, "states": [{"charge": 2, "net_spin_μB": 3, "structure_in_HSE06": "One In lies on a 7-fold site of Hf, with 6 O at 2.08 to 2.28 Å. One Mg lies 0.39 Å from a 7-fold site of Hf, with 7 O at 1.98 to 2.53 Å. Those two atoms are 3.62 Å apart. Of the host's other atoms, these have drawn together: O–O from 2.79 to 1.31 Å.", "relaxation_is_a_rough_one_from_an_extended_curve_in": "HSE06, DD-r²SCAN and HISS", "relaxation_energy_eV": {"HSE06": 1.13, "DD-r²SCAN": 1.21, "HISS": 1.39}, "phonon_energy_meV": {"HSE06": 26, "DD-r²SCAN": 27, "HISS": 27}, "Huang_Rhys_factor": {"HSE06": 36.0, "DD-r²SCAN": 38.0, "HISS": 44.0}}, {"charge": 1, "net_spin_μB": 2, "structure_in_HSE06": "One In lies on a 7-fold site of Hf, with 6 O at 2.09 to 2.31 Å. One Mg lies 0.39 Å from a 7-fold site of Hf, with 7 O at 1.98 to 2.53 Å. Those two atoms are 3.62 Å apart. Of the host's other atoms, these have drawn together: O–O from 2.79 to 1.31 Å.", "relaxation_energy_eV": {"HSE06": 1.29, "DD-r²SCAN": 1.38, "HISS": 1.46}, "phonon_energy_meV": {"HSE06": 29, "DD-r²SCAN": 29, "HISS": 30}, "Huang_Rhys_factor": {"HSE06": 38.0, "DD-r²SCAN": 40.0, "HISS": 43.0}}], "electron_capture": {"reaction": "In_Hf–Mg_Hf(+2) + e⁻ → In_Hf–Mg_Hf(+1)", "centre": "attractive", "energy_released_eV": {"HSE06": 5.44, "DD-r²SCAN": 5.8, "HISS": 5.78}, "barrier_rests_on_an_extended_curve_in": "HSE06, DD-r²SCAN and HISS", "barrier_on_the_curves_eV": {"HSE06": "over 2.5", "DD-r²SCAN": "over 2.5", "HISS": "over 2.5"}, "Marcus's_barrier_eV": {"HSE06": "over 2.5", "DD-r²SCAN": "over 2.5", "HISS": "over 2.5"}, "emitted_light_eV": {"HSE06": 4.15, "DD-r²SCAN": 4.42, "HISS": 4.32}, "its_width_at_0_K_eV": {"HSE06": 0.51, "DD-r²SCAN": 0.54, "HISS": 0.55}, "doubts_on_the_cross_section": "In HSE06 the capture releases over three times its relaxation energy, where one vibration gives far too little, and other routes usually take over. The coupling is that of one of several orbitals of nearly the same energy, so the carrier's own may differ. An attractive centre often captures much faster through its hydrogen-like states.", "direct_multiphonon_cross_section_at_300_K_cm²": {"HSE06": "under 1e-24", "DD-r²SCAN": "under 1e-24", "HISS": "under 1e-24"}, "in_HSE06": {"coupling_eV_per_u½Å": 0.013, "coupling_taken_at": "In_Hf–Mg_Hf(+2)", "Sommerfeld_factor_at_300_K": 21.0}}, "hole_capture": {"reaction": "In_Hf–Mg_Hf(+1) + h⁺ → In_Hf–Mg_Hf(+2)", "centre": "repulsive", "energy_released_eV": {"HSE06": 0.28, "DD-r²SCAN": 0.78, "HISS": 0.79}, "barrier_rests_on_an_extended_curve_in": "HSE06, DD-r²SCAN and HISS", "barrier_on_the_curves_eV": {"DD-r²SCAN": 0.04, "HISS": 0.07}, "Marcus's_barrier_eV": {"HSE06": 0.18, "DD-r²SCAN": 0.05, "HISS": 0.07}, "absorbed_light_that_frees_the_carrier_eV": {"HSE06": 1.57, "DD-r²SCAN": 2.16, "HISS": 2.26}, "direct_multiphonon_cross_section_at_300_K_cm²": {"HSE06": 8.8e-20, "DD-r²SCAN": 1.4e-17, "HISS": 5.4e-18}, "its_range_among_the_hybrids_in_decades": 2.2, "in_HSE06": {"coupling_eV_per_u½Å": 0.035, "coupling_taken_at": "In_Hf–Mg_Hf(+2)", "Sommerfeld_factor_at_300_K": 0.0014, "coefficient_at_300_K_cm³_per_s": 5.8e-13, "cross_section_cm²": {"150 K": 4.1e-22, "450 K": 1e-18}, "its_activation_energy_near_300_K_eV": 0.18}}, "agreement_between_methods": {"the_level_lies": {"in the gap's lower half": "HSE06, DD-r²SCAN and HISS"}, "the_lower_barrier_on_the_curves_is": {"the hole's": "HSE06, DD-r²SCAN and HISS"}, "the_electron's_capture_is": {"inverted": "HSE06, DD-r²SCAN and HISS"}, "the_hole's_capture_is": {"not inverted": "HSE06, DD-r²SCAN and HISS"}, "range_of_λ_among_the_hybrids_as_percent_of_its_mean": 16}, "atoms_in_HSE06": {"orbital_that_takes_the_carrier": "By Löwdin's projections at x = 0.5 and one k-point, which can make like atoms differ, it has 65% on O9 (mostly p), 8% on O13 (mostly p) and 5% on O3 (mostly p), and 5% on the half of the atoms that is furthest from the defect.", "bonds_and_near_distances_that_change_most_Å_from_+2_to_+1": ["Hf1–O9 2.331 → 2.139", "Hf2–O9 2.143 → 2.012", "Hf2–O15 2.168 → 2.277", "O9–In1 2.196 → 2.092", "Hf2–O16 2.087 → 2.184", "O8–In1 2.186 → 2.270"], "columns": "atom | place at x = 0, in Å from the defect's middle | move to x = 1, in Å | moments at x = 0 and 1, in μB | Bader charges likewise", "nearest_atoms": ["In1 | 0.33 -1.24 -1.28 | 0.09 0.07 -0.04 | 0.01 0.00 | 2.02 2.02", "Mg1 | -0.33 1.24 1.28 | 0.00 0.00 -0.01 | 0.02 0.02 | 1.76 1.76", "O1 | -0.71 2.60 -0.11 | 0.00 0.01 0.00 | 0.00 0.00 | -1.44 -1.44", "O2 | -1.12 2.64 2.56 | 0.01 0.00 0.00 | 0.01 0.01 | -1.43 -1.44", "O3 | 2.20 -2.04 -0.85 | 0.00 -0.09 0.05 | 0.04 0.00 | -1.32 -1.33", "O4 | -1.05 0.00 -0.23 | 0.01 0.00 0.00 | 0.01 0.01 | -1.42 -1.43", "O5 | -0.27 -2.63 -2.72 | 0.02 0.03 0.00 | 0.00 0.00 | -1.38 -1.38", "O6 | -1.52 -0.07 2.45 | 0.00 0.01 0.00 | 0.00 0.00 | -1.45 -1.45", "O7 | 1.59 2.13 1.74 | 0.01 -0.01 -0.02 | 0.80 0.81 | -0.86 -0.86", "O8 | -0.67 -2.71 -0.01 | 0.02 0.01 -0.01 | 0.00 0.00 | -1.38 -1.38", "O9 | 1.64 0.44 -1.82 | -0.03 -0.01 -0.12 | 0.79 0.00 | -0.82 -1.34", "O10 | 1.10 -0.46 1.63 | 0.00 0.00 0.01 | 0.41 0.42 | -0.45 -0.45", "O11 | -0.67 -0.02 -2.95 | -0.07 0.01 -0.01 | 0.00 0.00 | -1.39 -1.39", "O12 | 1.10 -0.10 2.89 | 0.00 0.01 0.00 | 0.43 0.42 | -0.46 -0.46", "Hf1 | 0.85 1.09 -3.91 | 0.02 -0.04 0.06 | 0.00 0.00 | 2.77 2.77", "O13 | 2.12 2.86 -0.87 | 0.03 0.11 -0.02 | 0.09 0.03 | -1.32 -1.35", "O14 | 2.05 -0.42 -4.54 | 0.01 0.00 -0.07 | 0.03 0.00 | -1.35 -1.36", "Hf2 | 3.47 1.54 -1.66 | -0.15 -0.07 -0.02 | 0.01 0.00 | 2.76 2.77", "O15 | 4.51 2.56 -0.05 | -0.03 -0.02 0.01 | 0.00 0.00 | -1.41 -1.41", "O16 | 4.94 2.64 -2.66 | -0.04 -0.03 0.00 | 0.00 0.00 | -1.40 -1.41"]}, "curves_in_HSE06": {"columns": "x | Q in u½Å | the cell's energy in eV above its own minimum, of In_Hf–Mg_Hf(+2) | of In_Hf–Mg_Hf(+1). Brackets mark a point that the curve leaves out, as one charge's electrons are changing their state there or before it, and a dash one that wasn't obtained.", "points": ["-1.72 | -5.64 | 2.595 | –", "-1.26 | -4.13 | 1.398 | –", "-0.83 | -2.71 | 0.601 | –", "-0.41 | -1.34 | 0.147 | (1.277)", "0.00 | 0.00 | 0.000 | 1.010", "0.25 | 0.82 | 0.053 | 0.582", "0.50 | 1.64 | 0.204 | 0.264", "0.75 | 2.46 | (0.412) | 0.067", "1.00 | 3.28 | (0.467) | 0.000", "1.36 | 4.47 | (0.597) | 0.150", "1.72 | 5.65 | (1.032) | 0.614", "2.07 | 6.80 | (1.804) | 1.417", "2.43 | 7.97 | (2.976) | 2.621"]}, "host_crystal": {"primitive_cell_Å": ["5.1136 0.0000 -0.0068", "0.0000 5.1816 0.0000", "-0.8647 0.0000 5.2237"], "supercell_matrix": [[-1, 2, -1], [1, 2, 1], [2, -1, -1]], "nearest_image_Å": 12.4, "means_over_directions_in_r²SCAN": {"optical_permittivity": 4.55, "static_permittivity": 17.6, "mean_longitudinal_optical_phonon_meV": 83}, "masses_of_one_band_and_valley_in_HSE06": {"electron": {"density_of_states": 1.6, "harmonic_mean": 1.3}, "hole": {"density_of_states": 3.1, "harmonic_mean": 2.7}}}, "notes_on_the_results": {"notes_with_values_in_HSE06_unless_they_name_another_method": ["In r²SCAN a carrier spread over the cell on relaxing, so there are no values.", "With no defect, this host traps two holes in HSE06 as an O–O bond, and this level is little deeper than that, if at all. "]}, "run_times": ["HSE06 relaxation and search for lower electronic states in our DFT code, 3 runs (144 atoms): 38 to 56 s each on one H100.", "HSE06 in our DFT code: both charges' relaxations, the points of both curves, and the searches for lower electronic states (144 atoms): 422 s on one H100.", "HSE06 relaxation of the perfect supercell, and band edges in the primitive cell, in our DFT code (144 atoms): 19 s on one H200.", "HSE06 electron–phonon couplings with the band edges in our DFT code (144 atoms): 132 s on one H100.", "DD-r²SCAN in our DFT code: both charges' relaxations, the points of both curves, and the searches for lower electronic states (144 atoms): 519 s on one H100.", "DD-r²SCAN relaxation of the perfect supercell, and band edges in the primitive cell, in our DFT code (144 atoms): 17 s on one H200.", "HISS in our DFT code: both charges' relaxations, the points of both curves, and the searches for lower electronic states (144 atoms): 460 s on one H100.", "HISS relaxation of the perfect supercell, and band edges in the primitive cell, in our DFT code (144 atoms): 49 s on one H200.", "r²SCAN in our DFT code: both charges' relaxations, the points of both curves, and the searches for lower electronic states (144 atoms): 4,312 s on 32 vCPUs (AMD EPYC 9755).", "r²SCAN relaxation of the perfect supercell, and band edges in the primitive cell, in our DFT code (144 atoms): 20 s on 32 vCPUs (AMD EPYC)."]}